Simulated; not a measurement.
{"formula": "CaGe2O5", "space_group": "P-1", "property": "lattice thermal conductivity", "of": {"temperature_K": 300}, "method": {"name": "the phonons' Boltzmann equation with three-phonon, four-phonon and isotope scattering, and wave-like tunnelling between branches, on forces from r²SCAN", "program": "The DFT code, phono3py 4.13 and FourPhonon 1.3, with our own scripts for the force constants", "known_error": "In our test of r²SCAN near 300 K on 44 crystals that are bonded in three dimensions, it lay typically 13% above single crystals' measured values and 50% above polycrystals', and one in ten was off by a factor of 2."}, "notes": ["The conductivity is a mean over directions, for the perfect lattice as it is at 0 K, whether or not that survives to this temperature.", "The force constants were fitted to the forces in 142 randomly displaced supercells, with Born charges found by perturbation theory with r²SCAN.", "The strongest bonds set the cubic forces' share, which says little of a loosely held atom.", "The carriers' medians are weighted by the heat that each mode carries, and that of the free path needn't be the product of the other two. These medians follow whichever modes still carry the heat, so more scattering can raise them.", "Branches are counted from the lowest at each wavevector.", "The phonons' mesh has 441 wavevectors, and a listed mode's share of the heat is that of all its equivalent wavevectors together. The modes nearest Γ also stand for the longer waves that the mesh misses, so their shares, and those of the lowest frequencies, depend on the mesh.", "Tunnelling between branches is in the conductivity, and is left out of the shares of the heat and of the medians. Tunnelling isn't calculated again for any figure in grains, with one isotope or without four-phonon scattering.", "The grains' walls are taken to scatter every phonon.", "Wavevectors q are in the reciprocal axes of the conventional cell.", "The remaining notes are on the crystal's structure and ground state.", "The gap in r²SCAN is typically 20 to 30% too narrow, by our tests."], "values": {"conductivity_W_per_m_K": 7.5, "conductivity_by_axis_W_per_m_K": {"a": 7.0, "b": 7.2, "c": 7.5}, "principal_conductivities_W_per_m_K": [6.3, 7.2, 9.0], "isotopically_pure_conductivity_W_per_m_K": 7.6, "conductivity_in_100_nm_grains_W_per_m_K": 5.3, "lattice_thermal_diffusivity_mm2_per_s": 2.8, "isochoric_heat_capacity_MJ_per_m3_K": 2.65, "heat_carriers": {"median_free_path_nm": 29, "median_speed_km_per_s": 3.8, "median_lifetime_ps": 6.9, "percent_of_heat_capacity_that_carries_half_the_heat": 0.98}, "frequency_below_which_heat_is_carried_cm-1": {"50%": 79, "90%": 233}, "percent_of_heat_by_frequency_cm-1": {"0 to 50": 18, "50 to 100": 45, "100 to 150": 15, "150 to 200": 8, "200 to 250": 5, "250 to 300": 2, "300 to 350": 2, "over 350": 4}, "percent_of_heat_by_branch": {"1": 23, "2": 29, "3": 21, "4": 3, "5": 4, "6": 2, "7 to 48": 19}, "modes_that_carry_the_most_heat": [{"branch": 3, "at": "q = (0, 0, 1/7)", "equivalent_wavevectors": 2, "frequency_cm-1": 57, "speed_km_per_s": 7.4, "lifetime_ps": 39, "percent_of_heat": 5.1}, {"branch": 3, "at": "q = (1/9, −1/7, 0)", "equivalent_wavevectors": 2, "frequency_cm-1": 77, "speed_km_per_s": 7.6, "lifetime_ps": 13, "percent_of_heat": 2.1}, {"branch": 2, "at": "q = (0, 0, 1/7)", "equivalent_wavevectors": 2, "frequency_cm-1": 31, "speed_km_per_s": 4.6, "lifetime_ps": 41, "percent_of_heat": 2.1}, {"branch": 3, "at": "q = (1/9, 0, 0)", "equivalent_wavevectors": 2, "frequency_cm-1": 55, "speed_km_per_s": 7.3, "lifetime_ps": 16, "percent_of_heat": 2.1}, {"branch": 2, "at": "q = (1/9, 0, −1/7)", "equivalent_wavevectors": 2, "frequency_cm-1": 38, "speed_km_per_s": 5.1, "lifetime_ps": 32, "percent_of_heat": 2.0}, {"branch": 2, "at": "q = (1/9, 0, 0)", "equivalent_wavevectors": 2, "frequency_cm-1": 34, "speed_km_per_s": 4.5, "lifetime_ps": 40, "percent_of_heat": 1.9}, {"branch": 3, "at": "q = (0, 1/7, 0)", "equivalent_wavevectors": 2, "frequency_cm-1": 72, "speed_km_per_s": 7.1, "lifetime_ps": 12, "percent_of_heat": 1.8}, {"branch": 2, "at": "q = (0, 1/7, −1/7)", "equivalent_wavevectors": 2, "frequency_cm-1": 45, "speed_km_per_s": 4.3, "lifetime_ps": 25, "percent_of_heat": 1.3}], "heat_capacity_weighted_anharmonic_linewidth_percent_of_frequency": 1.7, "cubic_forces_at_classical_thermal_displacements_percent_of_harmonic": 14, "four_phonon_percent_of_heat_carrying_phonons_scattering": 6, "tunnelling_percent_of_conductivity": 7}, "structure": {"cell": {"a": 5.424, "b": 5.536, "c": 6.882, "alpha": 105.19, "beta": 101.96, "gamma": 106.73}, "sites": [["Ca", "2i", 0.3387, 0.6807, 0.2308], ["Ge", "1a", 0, 0, 0], ["Ge", "1b", 0, 0, 0.5], ["Ge", "2i", 0.3113, 0.6807, 0.7421], ["O", "2i", 0.068, 0.9299, 0.2459], ["O", "2i", 0.0787, 0.6851, 0.8849], ["O", "2i", 0.2597, 0.3571, 0.5812], ["O", "2i", 0.3, 0.8867, 0.589], ["O", "2i", 0.3777, 0.2346, 0.0656]], "relaxed_in": "r²SCAN", "starting_structure": "a measured one from the Crystallography Open Database"}, "ground_state": {"method": "r²SCAN", "program": "dft", "energy_above_hull_meV_per_atom": 0, "magnetic_order": "none"}, "notes_on_the_results": {"notes": ["The direction of the lowest principal value lies 38° from a.", "The conductivity would be 7% higher without four-phonon scattering, and unchanged in the relaxation-time approximation.", "Our own correction for the longest sound waves, which phono3py's mesh samples poorly, gives 14% of the conductivity.", "A separate calculation of its harmonic spectrum, by frozen waves, found no imaginary mode at its own wavevectors."]}, "run_times": {"this_property": ["Drawing of randomly displaced supercells: 3 s on 4 vCPUs (Intel Xeon).", "r²SCAN single point, 106 runs: from 5 s (48 atoms, 12 k-points) to 23 s (80 atoms, 12 k-points) on 16 vCPUs, summing to 19 min.", "r²SCAN single point, 40 runs: from 13 s (48 atoms, 6 k-points) to 26 s (48 atoms, 9 k-points) on 4 vCPUs (AMD EPYC), summing to 13 min.", "r²SCAN DFPT permittivity and Born charges with their ground state (16 atoms, 60 k-points, 60-point k-mesh for the density and further k-points of its own for the field's response): 22 s on 16 vCPUs (AMD EPYC).", "phono3py and FourPhonon, phonon Boltzmann transport with three-phonon scattering and randomly sampled four-phonon processes, after a fit of force constants to given forces (16 atoms, 441 three-phonon q-points): 10 min on 16 vCPUs (Intel Xeon).", "Together these used 8.8 vCPU-hours."]}}